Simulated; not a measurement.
{"series": "Al–N pairs in conductors", "what_changes": "the host", "about": "These values are gathered from the members' own records, and the series may have further members that aren't given here. A pair of members is compared in the methods that have both. The methods disagree on it if two put it in opposite orders, each by more than any stated margin, and it's otherwise too close to tell if one is within that margin. Signs are counted likewise. A percentage is null where the mean size is within the margin. Agreement between methods doesn't show that they're right.", "quantities": [{"quantity": "the greatest binding energy among the forms calculated, positive where the two attract, in eV", "methods_and_checks": ["Plane-wave PAW DFT in VASP 6.6.1, at 0 K and with no zero-point energy, in one periodic supercell of the ideal crystal. The learned potential PET-MAD proposed starts, and r²SCAN relaxed them. PBEsol and RPBE are single points on those structures, scaled to each one's own volume, and might themselves prefer others. All three share r²SCAN's corrections for a denser k-mesh and for elastic images. Against five measured pairs of substitutional metals in Cu and Ag, r²SCAN's mean error is 0.03 eV (29%), and it missed our mark on their differences, so close members may be out of order. It binds six measured pairs with interstitial guests in Nb and Ta 8 to 80% too weakly, which met our mark for two interstitials, and missed it for an interstitial with a substitutional guest. Compounds haven't been checked. In three tests in Al and Cu, a larger cell moved r²SCAN's values by 0.001 to 0.08 eV (2 to 60%)."], "members": [{"member": "Cu, with Al (in place of Cu) and N (between the sites)", "note": "r²SCAN's are 1.85 Å apart.", "r²SCAN": 0.38, "PBEsol": 0.346, "RPBE": 0.407}, {"member": "Ir, with Al (in place of Ir) and N (between the sites)", "note": "r²SCAN's are 1.79 Å apart. Its own record lists doubts.", "r²SCAN": 0.527, "PBEsol": 0.503, "RPBE": 0.468}, {"member": "Mo, with Al (in place of Mo) and N (between the sites)", "note": "r²SCAN's are 1.83 Å apart. Its own record lists doubts.", "r²SCAN": 0.723, "PBEsol": 0.641, "RPBE": 0.589}, {"member": "NiSi, with Al (in place of Si) and N (off-centre in a vacancy of Ni)", "note": "r²SCAN's are 1.90 Å apart. Its own record lists doubts.", "r²SCAN": 0.412, "PBEsol": 0.375, "RPBE": 0.377}, {"member": "Rh, with Al (in place of Rh) and N (between the sites)", "note": "r²SCAN's are 3.38 Å apart.", "r²SCAN": 0.117, "PBEsol": 0.134, "RPBE": 0.121}, {"member": "Ru, with Al (in place of Ru) and N (between the sites)", "note": "r²SCAN's are 1.99 Å apart. Its own record lists doubts.", "r²SCAN": 0.41, "PBEsol": 0.397, "RPBE": 0.35}], "agreement": {"margin": 0.02, "all methods": {"on_each_member's_sign": {"agree": 6, "disagree": 0}, "on_each_pair's_order": {"agree": 12, "disagree": 3}}, "PBEsol against r²SCAN": {"on_each_member's_sign": {"agree": 6, "disagree": 0}, "on_each_pair's_order": {"agree": 14, "disagree": 0, "too_close_to_tell": 1}, "mean_difference": -0.0288, "mean_absolute_difference_as_percent_of_the_mean_size": 8.1, "mean_absolute_difference_in_changes_between_members_as_percent_of_their_mean_size": 16.6}, "RPBE against r²SCAN": {"on_each_member's_sign": {"agree": 6, "disagree": 0}, "on_each_pair's_order": {"agree": 12, "disagree": 2, "too_close_to_tell": 1}, "mean_difference": -0.0428, "mean_absolute_difference_as_percent_of_the_mean_size": 12.4, "mean_absolute_difference_in_changes_between_members_as_percent_of_their_mean_size": 29.4}}}, {"quantity": "the binding energy of the closest form calculated (r²SCAN's lowest of any within 0.15 Å of the least distance), positive where the two attract, in eV", "methods_and_checks": ["Plane-wave PAW DFT in VASP 6.6.1, at 0 K and with no zero-point energy, in one periodic supercell of the ideal crystal. The learned potential PET-MAD proposed starts, and r²SCAN relaxed them. PBEsol and RPBE are single points on those structures, scaled to each one's own volume, and might themselves prefer others. All three share r²SCAN's corrections for a denser k-mesh and for elastic images. Against five measured pairs of substitutional metals in Cu and Ag, r²SCAN's mean error is 0.03 eV (29%), and it missed our mark on their differences, so close members may be out of order. It binds six measured pairs with interstitial guests in Nb and Ta 8 to 80% too weakly, which met our mark for two interstitials, and missed it for an interstitial with a substitutional guest. Compounds haven't been checked. In three tests in Al and Cu, a larger cell moved r²SCAN's values by 0.001 to 0.08 eV (2 to 60%)."], "members": [{"member": "Cu, with Al (in place of Cu) and N (between the sites)", "note": "r²SCAN's are 1.85 Å apart.", "r²SCAN": 0.38, "PBEsol": 0.346, "RPBE": 0.407}, {"member": "Ir, with Al (in place of Ir) and N (between the sites)", "note": "r²SCAN's are 1.79 Å apart. Its own record lists doubts.", "r²SCAN": 0.527, "PBEsol": 0.503, "RPBE": 0.468}, {"member": "Mo, with Al (in place of Mo) and N (between the sites)", "note": "r²SCAN's are 1.83 Å apart. Its own record lists doubts.", "r²SCAN": 0.723, "PBEsol": 0.641, "RPBE": 0.589}, {"member": "NiSi, with Al (in place of Si) and N (off-centre in a vacancy of Ni)", "note": "r²SCAN's are 1.90 Å apart. Its own record lists doubts.", "r²SCAN": 0.412, "PBEsol": 0.375, "RPBE": 0.377}, {"member": "Rh, with Al (in place of Rh) and N (between the sites)", "note": "r²SCAN's are 2.08 Å apart.", "r²SCAN": -0.122, "PBEsol": -0.106, "RPBE": -0.121}, {"member": "Ru, with Al (in place of Ru) and N (between the sites)", "note": "r²SCAN's are 1.99 Å apart. Its own record lists doubts.", "r²SCAN": 0.41, "PBEsol": 0.397, "RPBE": 0.35}], "agreement": {"margin": 0.02, "all methods": {"on_each_member's_sign": {"agree": 6, "disagree": 0}, "on_each_pair's_order": {"agree": 12, "disagree": 3}}, "PBEsol against r²SCAN": {"on_each_member's_sign": {"agree": 6, "disagree": 0}, "on_each_pair's_order": {"agree": 14, "disagree": 0, "too_close_to_tell": 1}, "mean_difference": -0.029, "mean_absolute_difference_as_percent_of_the_mean_size": 8.0, "mean_absolute_difference_in_changes_between_members_as_percent_of_their_mean_size": 12.3}, "RPBE against r²SCAN": {"on_each_member's_sign": {"agree": 6, "disagree": 0}, "on_each_pair's_order": {"agree": 12, "disagree": 2, "too_close_to_tell": 1}, "mean_difference": -0.0433, "mean_absolute_difference_as_percent_of_the_mean_size": 12.3, "mean_absolute_difference_in_changes_between_members_as_percent_of_their_mean_size": 21.7}}}]}